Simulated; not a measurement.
{"formula": "Cs2KTl2Br7", "space_group": "I4/mmm", "property": "band gap", "method": {"name": "HSE06, without phonons or spin–orbit coupling, but for the values that name the coupling", "program": "dft", "known_error": "In our tests HSE06 closed several narrow gaps, of up to 0.3 eV, and an optical one of 0.75 eV. A zero can also be false where the real crystal has a lower symmetry."}, "notes": ["The calculation keeps the crystal's symmetry, so it could miss a gap that needs orbitals or charges to order, or atoms to pair."], "caution": "The crystal's structure or ground state is in some doubt; see the notes after the results.", "values": {"band_gap_eV": 0.0, "band_gap_with_spin_orbit_eV": 0.0}, "structure": {"cell": {"a": 5.672, "c": 29.295}, "sites": [["Cs", "4e", 0, 0, 0.1797], ["K", "2a", 0, 0, 0], ["Tl", "4e", 0, 0, 0.4], ["Br", "2b", 0, 0, 0.5], ["Br", "4e", 0, 0, 0.3007], ["Br", "8g", 0, 0.5, 0.094]], "relaxed_in": "r²SCAN+rVV10", "starting_structure": "a calculated one from the Alexandria database"}, "ground_state": {"method": "r²SCAN+rVV10", "program": "dft", "energy_above_hull_meV_per_atom": 76, "band_gap_eV": 0.0, "band_gap_with_spin_orbit_eV": 0.0, "magnetic_order": "none"}, "notes_on_the_results": {"notes": ["When HSE06 is made self-consistent with spin–orbit coupling, there is still no gap.", "The remaining notes are on the crystal's structure and ground state.", "In our runs, under 1% of the halogen-rich crystals that began from a measured structure were metals without moments. So the real crystal may distort, split its valences or take moments, and have a gap, though HSE06 seldom opened one in such a metal's own structure."]}, "run_times": {"this_property": ["HSE06 single point with band energies (12 atoms, 49 k-points, bands at 4 k-points): 29 s on 16 vCPUs (Intel Xeon).", "r²SCAN+SOC single point with band energies (12 atoms, 64 k-points, with a search for the band edges over many further k-points): 13 s on 16 vCPUs (AMD EPYC).", "HSE06+SOC single point with band energies (12 atoms, 49 k-points, bands at 3 k-points): 1.8 min on 32 vCPUs (Intel Xeon).", "r²SCAN single point, 2 runs (12 atoms): 8 s (25 k-points) and 26 s (243 k-points) on 4 vCPUs (Intel Xeon).", "r²SCAN single point with band energies (12 atoms, 100 k-points, bands at 60 k-points): 10 s on 16 vCPUs (Intel Xeon).", "Together these used 73 vCPU-minutes."]}}